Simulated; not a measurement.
{"film": "NiSi", "face": "NiSi(010)", "precursor": "Ni(Me-amd)2", "co_reactants": ["SiH3N(CH3)2"], "abbreviations": {"HMe-amd": "N,N'-dimethylacetamidine, C4H10N2", "Me-amd": "N,N'-dimethylacetamidinate, C4H9N2"}, "about": "A calculated cycle of thermal atomic layer deposition (ALD), in growth on one face of the film itself, so it says nothing of nucleation on another material. Its values are calculated, and use a measurement only where they say so. The precursor and the process may never have been tried, and volatility wasn't calculated. * marks an adsorbed species, (g) a gas and (s) a solid. Formulas show which atoms are joined, and no multiple bonds.", "caveat": "In rev-vdW-DF2's tests of this slab with Cl, CO and an adatom, a finer k-mesh than the energies' moved an energy of adsorption by up to 0.01 eV (0.9%), a wider cell (where the site was the same) by 0.05 eV (3.9%), and more held layers by 0.03 eV (2.3%), where the percentages are of those energies' mean size. Large adsorbates in the wide cell also shift the top atoms sideways, by up to 0.5 Å, which those tests don't cover. ", "series": ["Thermal ALD on NiSi(010) with SiH3N(CH3)2, in which the metal's precursor changes", "Thermal ALD on NiSi(010) from Ni(Me-amd)2, in which the co-reactant changes", "Thermal ALD from Ni(Me-amd)2 and SiH3N(CH3)2, in which the film or its face changes"], "conditions": "Ni(Me-amd)2 at 10 Pa for 2 s, then SiH3N(CH3)2 at 100 Pa for 10 s, each followed by 5 s in vacuum.", "method": {"slab": "The slab was cut from the crystal at rev-vdW-DF2's lattice (a = 5.156, b = 3.364, c = 5.600 Å), and is 6.7 Å thick, with its lowest 40% of atoms held and Ni and Si outermost. In rev-vdW-DF2 its surface energy is 16% above that of the lowest face that was tried, (111), at chemical potentials midway between those of the film's equilibria with its two neighbouring solids.", "dft": "Plane-wave PAW DFT in our DFT code. Each adsorbed fragment and each step was calculated alone on a slab about 11 to 14 Å wide. Learned potentials proposed poses and paths, and rev-vdW-DF2 gave the structures and the adsorbates' harmonic vibrations. r²SCAN+rVV10, optB88-vdW and RPBE are single points on those. optB88-vdW is close kin to rev-vdW-DF2, so their agreement shows little. RPBE has no dispersion, and can leave a molecule unbound on those structures, which acts as a false barrier to its landing, so its kinetics means little for bulky precursors.", "network": "The steps were listed by rule: the loss of each ligand, the scissions of small fragments, chosen transfers of H and of ligands, and the ways to volatile products. A step outside that list may be faster. A metal complex or silane that any of our cycles doses is taken only in the pose in which it lands, even where a step makes it on the face. Some have a form that is lower by 0.2 to about 2 eV, so such a step can be far too slow. A larger ligand breaks down only by the one or two routes that a rough search with the learned potential PET-MAD found easiest, and takes H in one order. That choice matters: for one Ru precursor, adding other cycles' carbon fragments cut the growth 7 to 600 times, and the precursor's own deposition thousands of times.", "rates": "Harmonic transition-state theory, on the adsorbates' own modes less a saddle's lowest, with those under 50 cm⁻¹ raised to that, and ideal gases with their full entropy. There's no tunnelling, and equivalent paths count once. Diffusion and a molecule's landing in its adsorbed state are assumed to have no barrier. An atom joins or leaves a solid, with no barrier, as a bare adatom. On a flat face a lone one usually lies well above the solid, so the last ligand may leave more easily at a real step or island. A metal atom can also do so with one of the face's O, as at a kink, and in a further run with one halogen. Either can give etching, which may or may not be real. Where DFT's layers of a compound film's own elements, or of Al or Zn, gather into islands, atoms also pass straight between those and the solids, which can speed etching as well as growth, though a step's values are a lone adatom's. Other atoms first have to leave theirs.", "simulation": "Our own mean-field rate equations, with 15 sites a nm² and nothing fitted to measurements, ran from the clean face for up to 100 cycles. Residues can go on building up for thousands, so even a growth that isn't marked as still changing may later fall, or stop. By-products never return, one with a metal, Si or B but no C or H leaves no faster than its vapour pressure in that functional allows (where it isn't also a reactant, and the calculated solids and 100 Pa of O2 can make it up; RPBE's is often many powers of ten above the others', and can give false etching), and the face keeps its structure. In a cycle, residues stay on top and block the face, and a solid that their chemical potentials favour is only noted. The precursor was also run by itself, on the steps that all its cycles on this face share, and once more with its metal's carbides, nitrides, oxides and phosphides free to grow and one atomic layer of the film within reach. Any carbon of its own can also become graphite, with no barrier, in a third such run, and in no other. In those three its own O, and its N except on a nitride, are crowded as its other fragments are. No other solid has a surface of its own, so the model can miss the growth of an oxide that ends a real window. The cycles ended sooner only where they repeated exactly, or were very slow to integrate. Any others are marked as still changing if their deposit varied by over 5% plus 0.005 atoms a nm² in the last 30, unless they swing. A swing's mean can depend on the time steps. The metal and each calculated compound of the film's two elements can grow, with no barrier to nucleation or to mixing, though a bare metal atom reaches a compound only through its pure solid, and one atomic layer of the earlier film can react in each cycle, or in the whole of a reactant's run by itself. Many windows rest on that depth. Si or B that nothing takes up stays adsorbed, so its dose limits itself by assumption. Bare foreign adatoms that are under 1e-20 a site name no solid, unless the face also holds islands of them, or bare carbon chains.", "crowding": "A fragment's binding weakens as in DFT's layers of it, or of one with the same two or more atoms other than H, and steeply beyond the densest, which a small cell can make too sharp for a large ligand. Any other, and NH3, is raised by the layer's spreading pressure times its van der Waals footprint, and if it's volatile by at most its binding. Any attraction in DFT's layers is left out, unless single atoms gather into islands. A gas with a calculated vapour pressure counts as volatile above 1e-4 Pa, a sharp switch that can itself start or stop the growth. Only this cycle's own layers lend their curves, so another cycle on this face may crowd the same fragment differently. A molecule that may lie on top of the layer takes almost no room, so one that evaporates slowly can pile up past a layer. A metal complex's saddle is raised as its reactants are, and any other by the mean of its two sides. There are no hydrogen bonds between unlike species, so NH3 and H2O are hindered too much. In 5678 of our rev-vdW-DF2 calculations of a fragment or a saddle in a layer of another, made after this rule was chosen, the mean rise was 0.52 eV, and 0.80 eV by this rule, whose mean error was 0.50 eV (77% of the rises' mean size). 40% of those layers were of O, CO, Cl or F, and 75% on pure metals. A full layer can jam, since a step's products need their whole size in it, which can give a false lack of growth. Growth can be very sensitive to those sizes: making one residue 7% smaller cut one cycle's a hundredfold, and giving fragments that differ only in H their own sizes, in place of one, moved some onsets by over 200 K, in several functionals alike. The model also assumes that H crowds only H, that bare metal atoms crowd only each other, that a co-reactant's own O, N, halogen, Si, B, Al or Zn species crowd only each other (but for O beside a halide or oxide precursor), and that all the rest crowd each other. In DFT's layers those groups do crowd each other. The assumption stands in for a real layer's defects and for reactions on top of it, so the groups' amounts can add up to more than a real face holds. One further run has a single group. Where a layer was calculated in two cells, and its lone fragment binds more strongly in the wider one than in the narrower, that gain is left out, as is any smaller repulsion."}, "checks_against_measurements": ["This model missed our pass mark against published processes (70% of each outcome right, and temperatures within 50 K, better than guessing their median and 75% in order). So did an earlier version, whose cases guided its changes. It ran at its own doses, on flat faces, and is fitted to no case, but wasn't built blind to any. Growth counted, self-limited or not, at any temperature that the paper tried, unless one foreign solid stayed favoured. The figures are rev-vdW-DF2's. Its new cases are too few for a pass. Of 6 processes that grew the metal, it grew it in 3, but all of those are just old cases with one more dose. In 6 that grew an oxide or a nitride, it grew no metal, but nothing else either. For 7 precursors, its temperatures of decomposition were a mean 219 K from the published ones (42% of the absolute temperature; +162 K with its sign), or 120 K (23%; +40 K) if their carbon can become graphite, against 85 K for guessing their median. Many of the published ones are only upper bounds, and one is disputed. On the old cases, which are no test of the changes, it grew the metal in 19 of the 24 that did (RPBE in 4, and rev-vdW-DF2 in 2 if every adsorbate crowds every other), and wrongly in 3 of the 11 that didn't. It was off by 78 K (16%; +58 K) in 18 lowest reported temperatures of growth, against 47 K for guessing, and by 267 K (50%; +255 K) in 8 of decomposition, or 126 K (24%; +37 K) with graphite, against 86 K. Temperatures outside 50 to 650 °C count as those ends, and without graphite 9 of the 15 precursors didn't decompose below 650 °C. Most of the processes that grew the metal burn the ligands of Ru, Rh or Ir, and none confirms the model's growth from a chloride, or of a silicide or an aluminide.", "The model also missed our pass mark on published processes for Co, Cu, Ni, Pt, W and four nitrides, with no silicide or aluminide among them. They were listed beforehand, but the model was then changed after runs on closely related cycles, and a few weren't calculated. In rev-vdW-DF2 it grew the metal in 13 of 15 that did (7 if every adsorbate crowds every other, and 4 in RPBE), though two of those were only a Cu precursor's own decomposition. The count stayed at 13 until more of nitrogen's steps were added, which made it 14, but that came after these results had been seen, so the gain is no test. It grew the metal in just 2 of 12 more that had been set aside as poorer tests. It grew a conducting nitride in 2 of 10 that did, and only from 450 °C. Of 28 that gave an oxide, another nitride or nothing, it wrongly grew the conductor in 11 (4 with that crowding), and nothing in 14. With O₂ or O₃ as the only co-reactant, all 12 processes of Co, Cu, Ni and W really gave oxides, but it gave the metal in 7. It was off by a mean 122 K (23% of the absolute temperature; +89 K with its sign) in 11 lowest reported temperatures of growth, most of all on the nitrides, against 79 K for guessing their median. In 11 temperatures of decomposition, many only bounds and none on Cu or Ni, it was off by 264 K (51%; +264 K), or 135 K (26%; +84 K) with graphite, against 66 K. Those figures count as 650 °C the 2 that didn't grow below that, and the 7 that didn't decompose (1 with graphite).", "Against the tabulated enthalpies of 26 whole reactions of 12 precursors (halides, carbonyls and RuO₄), for each molecule of precursor, the mean absolute error was 1.57 eV (47% of the mean size) in rev-vdW-DF2, 1.59 (47%) in r²SCAN+rVV10, 1.94 (57%) in optB88-vdW and 1.76 (52%) in RPBE. Every one was too far uphill in every method, so the methods' spread doesn't show this error. VASP repeated three of them in all but RPBE, and was a further 0.05 to 0.36 eV uphill (2% to 13% of the error). In rev-vdW-DF2, 93 differences between them of over 0.3 eV (5.1 on average) were 15% off, and 95% had the right sign. So rev-vdW-DF2 missed our pass mark (0.5 eV and 15%). For 3 that burn two precursors' ligands, the mean absolute error was 5.53 eV (8.9% of the mean size) in rev-vdW-DF2, 4.46 (7.1%) in r²SCAN+rVV10, 5.67 (9.1%) in optB88-vdW and 4.88 (7.8%) in RPBE. So rev-vdW-DF2 missed our pass mark (the same).", "Against 15 barriers of small molecules on Ru, Rh, Ir and NiAl, derived from measurements (three are those of functionals that match molecular beams, one of them RPBE), the mean absolute error was 0.41 eV (46% of the mean size) in rev-vdW-DF2, 0.50 (55%) in r²SCAN+rVV10, 0.35 (39%) in optB88-vdW and 0.16 (18%) in RPBE. On average rev-vdW-DF2 put the 7 from the gas 0.56 eV (77%) too low, the 5 splittings on the surface 0.29 eV (31%) too low and the 3 recombinations 0.28 eV (22%) too high. In rev-vdW-DF2, 29 differences between them of over 0.2 eV (0.87 on average) were 58% off, and 86% had the right sign. So rev-vdW-DF2 missed our pass mark (0.2 eV and 25%, with differences under 50% off and 85% right in sign). RPBE met it. Trends between faces are barely tested. No measured case had a halogen, a precursor or a large ligand, or was on Mo or a silicide.", "Against 9 binding energies of H, O and small molecules on Ru, Rh and Ir, derived from measurements, the mean absolute error was 0.33 eV (29% of the mean size) in rev-vdW-DF2, 0.49 (43%) in r²SCAN+rVV10, 0.33 (29%) in optB88-vdW and 0.29 (25%) in RPBE. In rev-vdW-DF2, all of them were too strong. RPBE's error is mostly that of NH₃ and two alkanes, which it binds too weakly or not at all. In rev-vdW-DF2, 7 differences between them of over 0.2 eV (0.61 on average) were 25% off, and 100% had the right sign. So rev-vdW-DF2 missed our pass mark (0.2 eV and 25%, with differences under 50% off and 85% right in sign). Trends between faces are barely tested. No measured case had a halogen, a precursor or a large ligand, or was on Mo or a compound."], "this_network": {"fragments": 80, "steps": {"with a saddle": 122, "with no saddle on their lowest proposed path": 4, "with an estimated top": 4}, "layers": 16}, "how_steps_are_given": "Each functional's list is the reaction energy and the barrier (electronic, in eV), and log10 of the rate constant per second at 200, 300 and 400 °C. All are for the bare face, and count from reactants that lie apart, so crowding changes them. A rate is the constant times each reactant's coverage, and a landing's is for one site at its dose's pressure. The bonds and the prefactor are rev-vdW-DF2's, and the prefactor goes with the electronic barrier at 300 °C. The lists of fastest steps rank only scissions, chosen transfers and desorption, and not additions or most other reverse steps, which may be faster.", "cycle": {"simulation": "rev-vdW-DF2's at 125 °C", "outcome": "self-limited growth, off the film's composition, with solid Si3N4 favoured", "its last cycle's balance for each Ni atom, to two figures, without traces but with side reactions, which an endless supply of gas can make huge": "Ni(Me-amd)2(g) + 2.2 SiH3N(CH3)2(g) → NiSi2(s) + 0.21 [CH3][N]1[SiH]2[N]([CH3])[C]12[CH3](g) + 0.21 HMe-amd(g) + 1.6 CH3NC(CH3)NCH2(g) + 2.2 CH3NCH2(g) + 5 H2(g)", "doubt": "On a real face they may stay, or react in another way.", "route": "One closed route along that cycle's net flows, for one unit of NiSi2. Others run beside it, so its net reaction needn't be the balance.", "net": {"reaction": "Ni(Me-amd)2(g) + 2 SiH3N(CH3)2(g) → NiSi2(s) + 2 CH3NC(CH3)NCH2(g) + 2 CH3NCH2(g) + 5 H2(g)", "electronic energy, and free energy at 200, 300 and 400 °C with each gas at 1 bar, in eV": {"rev-vdW-DF2": [3.38, -1.08, -1.84, -2.61], "r²SCAN+rVV10": [3.98, -0.47, -1.23, -2.01], "optB88-vdW": [3.67, -0.78, -1.54, -2.32], "RPBE": [2.9, -1.56, -2.32, -3.09]}, "agreement": "The functionals agree on the sign at 300 °C, where they differ by up to 1.09 eV, or 63% of its mean size.", "by_other_methods": {"about": "Enthalpy at 298 K, partly from measurement. The gases and the solid's free atoms are in each method, in Gaussians, with rev-vdW-DF2's vibrations. The atoms condense by their elements' measured enthalpies of sublimation (CRC Handbook, 2000), and a compound forms from its elements in rev-vdW-DF2. It has no spin–orbit coupling, whose lowering of a heavy atom would put deposition further downhill. No rate or simulation uses it. Against the tabulated enthalpies of 12 reductions of gaseous halides and oxides by H₂, the mean absolute error was 0.46 eV (20% of the mean size) in ωB97M-V, 0.55 (23%) in ωB97M(2) and 0.35 (15%) in CCSD(T). So ωB97M-V missed our pass mark (0.5 eV and 15%). On the 26 reactions by which the slabs' methods were checked, the mean absolute error was 0.72 eV (21% of the mean size) in ωB97M-V, 0.85 (25%) in ωB97M(2) and 0.32 (9.4%) in CCSD(T). On the 3 that burn ligands, the mean absolute error was 1.68 eV (2.7% of the mean size) in ωB97M-V, 1.68 (2.7%) in ωB97M(2) and 0.32 (2.1%) in CCSD(T) (on the 1 that gave a value). No scored case had Rh or Ir. The double hybrid ωB97M(2) can break down on Ni and Co complexes: it gives 4.0 eV for Ni(CO)4 → Ni + 4 CO, over twice CCSD(T)'s 1.9. No scored case had Co.", "enthalpy_at_25_°C_eV": {"CCSD(T)": 2.96, "ωB97M-V": 2.86, "ωB97M(2)": 3.71}}}, "doses": [{"dose": "Ni(Me-amd)2", "sum": "Ni(Me-amd)2(g) + Si* → NiSi(s) + 2 CH3NC(CH3)NCH2(g) + H2(g)", "steps": [{"step": "Ni(Me-amd)2(g) → Ni(Me-amd)2*", "rev-vdW-DF2": [-4.97, 0.0, 3.7, 3.7, 3.7], "r²SCAN+rVV10": [-5.52, 0.0, 3.7, 3.7, 3.7], "optB88-vdW": [-4.86, 0.0, 3.7, 3.7, 3.7], "RPBE": [-2.9, 0.0, 3.7, 3.7, 3.7]}, {"step": "Ni(Me-amd)2* → Ni(Me-amd)* + Me-amd*", "note": "Its lowest proposed path had no saddle. Any further barrier is the height of a pose on that path over the lowest one.", "rev-vdW-DF2": [-1.27, 0.0, 13.0, 13.1, 13.1], "r²SCAN+rVV10": [-1.49, 0.0, 13.0, 12.8, 12.7], "optB88-vdW": [-1.31, 0.0, 13.0, 13.1, 13.1], "RPBE": [0.0, 13.0, 13.1, 13.1], "log10_prefactor": 13.1}, {"step": "Ni(Me-amd)* → Ni* + Me-amd*", "rev-vdW-DF2": [-0.24, 0.5, 8.0, 8.9, 9.6], "r²SCAN+rVV10": [-0.26, 0.65, 6.4, 7.6, 8.4], "optB88-vdW": [-0.26, 0.47, 8.3, 9.2, 9.8], "RPBE": [-0.3, 0.39, 9.2, 9.9, 10.4], "bonds_at_the_saddle": "Ni–N 3.67 Å", "log10_prefactor": 13.3}, {"step": "Me-amd* → CH3NC(CH3)NCH2* + H*", "times": "2", "rev-vdW-DF2": [-0.35, 1.18, 1.9, 3.7, 5.1], "r²SCAN+rVV10": [-0.51, 1.19, 1.8, 3.6, 5.0], "optB88-vdW": [-0.34, 1.22, 1.5, 3.4, 4.8], "RPBE": [-0.2, 1.48, -1.4, 1.1, 2.8], "bonds_at_the_saddle": "C–H 1.64 Å", "log10_prefactor": 14.1}, {"step": "CH3NC(CH3)NCH2* → CH3NC(CH3)NCH2(g)", "times": "2", "rev-vdW-DF2": [3.85, 3.85, -20.0, -13.1, -8.2], "r²SCAN+rVV10": [4.38, 4.38, -25.7, -17.7, -12.2], "optB88-vdW": [3.83, 3.83, -19.9, -13.0, -8.1], "RPBE": [2.4, 2.4, -4.6, -0.4, 2.6], "log10_prefactor": 20.8}, {"step": "2 H* → H2*", "rev-vdW-DF2": [0.8, 1.15, 1.7, 3.8, 5.2], "r²SCAN+rVV10": [1.01, 1.35, -0.4, 2.0, 3.7], "optB88-vdW": [0.84, 1.24, 0.8, 3.0, 4.6], "RPBE": [0.77, 1.17, 1.5, 3.6, 5.1], "bonds_at_the_saddle": "H–H 1.38 Å", "log10_prefactor": 13.9}, {"step": "H2* → H2(g)", "rev-vdW-DF2": [0.1, 0.1, 13.0, 13.1, 13.1], "r²SCAN+rVV10": [0.2, 0.2, 13.0, 13.1, 13.1], "optB88-vdW": [0.05, 0.05, 13.0, 13.1, 13.1], "RPBE": [-0.11, 0.0, 13.0, 13.1, 13.1], "log10_prefactor": 13.9}, {"step": "Ni* → Ni(s)", "reaction_energy_eV": {"rev-vdW-DF2": 0.43, "r²SCAN+rVV10": 0.46, "optB88-vdW": 0.39, "RPBE": 0.47}}, {"step": "1/2 Ni(s) + Si* → 1/2 NiSi2(s)", "times": "2", "reaction_energy_eV": {"rev-vdW-DF2": -0.22, "r²SCAN+rVV10": -0.22, "optB88-vdW": -0.22}}, {"step": "NiSi2(s) → NiSi(s) + Si*", "reaction_energy_eV": {"rev-vdW-DF2": -0.27, "optB88-vdW": -0.26, "RPBE": -0.25}}]}, {"dose": "SiH3N(CH3)2", "sum": "NiSi(s) + 2 SiH3N(CH3)2(g) → NiSi2(s) + 2 CH3NCH2(g) + 4 H2(g) + Si*", "steps": [{"step": "SiH3N(CH3)2(g) → SiH3N(CH3)2*", "times": "2", "rev-vdW-DF2": [-1.71, 0.0, 5.0, 4.9, 4.9], "r²SCAN+rVV10": [-2.05, 0.0, 5.0, 4.9, 4.9], "optB88-vdW": [-1.55, 0.0, 5.0, 4.9, 4.9], "RPBE": [-0.4, 0.0, 2.9, 2.3, 1.9]}, {"step": "SiH3N(CH3)2* → SiH2N(CH3)2* + H*", "times": "2", "rev-vdW-DF2": [-0.72, 0.03, 13.0, 13.1, 13.1], "r²SCAN+rVV10": [-0.83, 0.04, 13.0, 13.0, 13.1], "optB88-vdW": [0.04, 13.0, 13.0, 13.1], "RPBE": [-0.72, 0.08, 12.6, 12.7, 12.8], "bonds_at_the_saddle": "Si–H 2.42 Å", "log10_prefactor": 13.3}, {"step": "SiH2N(CH3)2* → SiHN(CH3)2* + H*", "times": "2", "rev-vdW-DF2": [-0.42, 0.18, 11.9, 12.2, 12.4], "r²SCAN+rVV10": [-0.53, 0.17, 12.1, 12.3, 12.5], "optB88-vdW": [-0.46, 0.18, 11.9, 12.2, 12.4], "RPBE": [-0.43, 0.2, 11.8, 12.1, 12.3], "bonds_at_the_saddle": "Si–H 2.54 Å", "log10_prefactor": 13.8}, {"step": "SiHN(CH3)2* → N(CH3)2* + SiH*", "times": "2", "rev-vdW-DF2": [0.31, 10.5, 11.0, 11.4], "r²SCAN+rVV10": [0.18, 0.35, 10.0, 10.6, 11.1], "optB88-vdW": [0.17, 0.31, 10.5, 11.0, 11.4], "RPBE": [0.16, 0.22, 11.4, 11.7, 12.0], "bonds_at_the_saddle": "N–Si 2.67 Å", "log10_prefactor": 13.7}, {"step": "N(CH3)2* → CH3NCH2* + H*", "times": "2", "rev-vdW-DF2": [-0.46, 0.71, 6.6, 7.8, 8.6], "r²SCAN+rVV10": [-0.68, 0.68, 7.0, 8.1, 8.8], "optB88-vdW": [-0.45, 0.71, 6.6, 7.8, 8.6], "RPBE": [-0.48, 0.66, 7.2, 8.2, 9.0], "bonds_at_the_saddle": "C–H 1.93 Å", "log10_prefactor": 14.1}, {"step": "CH3NCH2* → CH3NCH2(g)", "times": "2", "rev-vdW-DF2": [2.44, 2.44, -7.0, -2.6, 0.4], "r²SCAN+rVV10": [2.83, 2.83, -11.1, -6.0, -2.5], "optB88-vdW": [2.42, 2.42, -6.7, -2.4, 0.6], "RPBE": [1.5, 1.5, 3.1, 5.6, 7.5], "log10_prefactor": 18.8}, {"step": "SiH* → Si* + H*", "times": "2", "rev-vdW-DF2": [-0.1, 0.12, 11.7, 11.8, 12.0], "r²SCAN+rVV10": [-0.2, 0.1, 11.9, 12.0, 12.1], "optB88-vdW": [-0.05, 0.16, 11.3, 11.5, 11.7], "RPBE": [-0.04, 0.22, 10.6, 10.9, 11.2], "bonds_at_the_saddle": "Si–H 1.96 Å", "log10_prefactor": 12.9}, {"step": "NiSi(s) + Si* → NiSi2(s)", "reaction_energy_eV": {"rev-vdW-DF2": 0.27, "optB88-vdW": 0.26, "RPBE": 0.25}}, {"step": "2 H* → H2*", "times": "4", "values": "as above"}, {"step": "H2* → H2(g)", "times": "4", "values": "as above"}]}]}, "competing_reactions": {"fastest_steps_of_each_reactant_and_ligand": {"Ni(Me-amd)2*": [{"step": "Ni(Me-amd)2* → Ni(Me-amd)* + Me-amd*", "values": "as above"}, {"step": "Ni(Me-amd)2* + H* → Ni(Me-amd)* + HMe-amd*", "note": "Its top isn't a converged saddle, but is held where a learned potential's was.", "rev-vdW-DF2": [-0.8, 0.8, 5.3, 6.8, 7.7], "r²SCAN+rVV10": [-0.9, 0.96, 3.6, 5.3, 6.5], "optB88-vdW": [-0.8, 0.9, 4.2, 5.8, 7.0], "RPBE": [0.82, 5.1, 6.6, 7.6], "log10_prefactor": 13.8}, {"step": "Ni(Me-amd)2* → Ni(CH3NC(CH3)NCH2)(Me-amd)* + H*", "rev-vdW-DF2": [-0.35, 1.05, 3.6, 5.3, 6.5], "r²SCAN+rVV10": [-0.44, 1.19, 2.1, 4.1, 5.5], "optB88-vdW": [-0.42, 0.99, 4.2, 5.8, 6.9], "RPBE": [1.11, 3.0, 4.8, 6.1], "bonds_at_the_saddle": "C–H 2.10 Å", "log10_prefactor": 14.5}, {"step": "Ni(Me-amd)2* → Ni(Me-amd)2(g)", "rev-vdW-DF2": [4.97, 4.97, -30.0, -21.0, -14.7], "r²SCAN+rVV10": [5.52, 5.52, -35.8, -25.8, -18.8], "optB88-vdW": [4.86, 4.86, -28.9, -20.1, -13.9], "RPBE": [2.9, 2.9, -8.0, -2.8, 0.8], "log10_prefactor": 22.7}], "SiH3N(CH3)2*": [{"step": "SiH3N(CH3)2* → SiH2N(CH3)2* + H*", "values": "as above"}, {"step": "SiH3N(CH3)2* → N(CH3)2* + SiH3*", "rev-vdW-DF2": [-0.11, 0.44, 9.5, 10.3, 10.9], "r²SCAN+rVV10": [-0.1, 0.47, 9.2, 10.1, 10.7], "optB88-vdW": [-0.2, 0.35, 10.4, 11.1, 11.5], "RPBE": [-0.17, 0.31, 10.8, 11.4, 11.8], "bonds_at_the_saddle": "N–Si 3.06 Å", "log10_prefactor": 14.1}, {"step": "SiH3N(CH3)2* → SiH3N(CH3)2(g)", "rev-vdW-DF2": [1.71, 1.71, 1.1, 4.2, 6.4], "r²SCAN+rVV10": [2.05, 2.05, -2.5, 1.3, 3.9], "optB88-vdW": [1.55, 1.55, 2.8, 5.6, 7.6], "RPBE": [0.4, 0.4, 13.0, 13.1, 13.1], "log10_prefactor": 19.3}], "Me-amd*": [{"step": "Me-amd* → CH3NC(CH3)NCH2* + H*", "values": "as above"}]}, "the_precursor_alone": {"about": "One dose and purge of the precursor on the clean face at 400 °C, in rev-vdW-DF2's simulation.", "gases_given_off_less_taken_up_per_nm2": {"CH3NC(CH3)NCH2(g)": 16000, "Ni(Me-amd)2(g)": -8200, "H2(g)": 8000, "HMe-amd(g)": 260, "CH3CN(g)": 3.2, "CH3CHNCH3(g)": 2.1, "NH3(g)": 1.9}, "left_on_each_nm2": {"Ni*": 7.0, "N*": 3.2, "C2*": 1.1, "C*": 0.58, "CH*": 0.11}, "one_of_its_routes": "Ni(Me-amd)2(g) → Ni(s) + 2 CH3NC(CH3)NCH2(g) + H2(g)", "steps": [{"step": "Ni(Me-amd)2(g) → Ni(Me-amd)2*", "values": "as above"}, {"step": "Ni(Me-amd)2* → Ni(Me-amd)* + Me-amd*", "values": "as above"}, {"step": "Ni(Me-amd)* → Ni(CH3NC(CH3)NCH2)* + H*", "times": "2", "rev-vdW-DF2": [-0.53, 1.17, 1.7, 3.6, 4.9], "r²SCAN+rVV10": [-0.65, 1.28, 0.6, 2.7, 4.2], "optB88-vdW": [-0.54, 1.24, 0.9, 3.0, 4.4], "RPBE": [-0.56, 1.35, -0.2, 2.0, 3.6], "bonds_at_the_saddle": "C–H 1.67 Å", "log10_prefactor": 13.9}, {"step": "Ni(CH3NC(CH3)NCH2)* → Ni* + CH3NC(CH3)NCH2*", "times": "2", "note": "Its lowest proposed path had no saddle. Any further barrier is the height of a pose on that path over the lowest one.", "rev-vdW-DF2": [-0.06, 7.8, 8.5, 9.0], "r²SCAN+rVV10": [-0.12, 0.4, 7.5, 8.3, 8.8], "optB88-vdW": [-0.05, 0.36, 8.0, 8.6, 9.1], "RPBE": [0.06, 0.48, 6.7, 7.6, 8.2], "log10_prefactor": 11.8}, {"step": "Ni* + Me-amd* → Ni(Me-amd)*", "rev-vdW-DF2": [0.24, 5.3, 6.7, 7.6], "r²SCAN+rVV10": [0.26, 0.9, 3.5, 5.2, 6.4], "optB88-vdW": [0.26, 5.4, 6.8, 7.7], "RPBE": [0.3, 0.69, 5.9, 7.1, 8.0], "bonds_at_the_saddle": "Ni–N 3.67 Å", "log10_prefactor": 13.1}, {"step": "CH3NC(CH3)NCH2* → CH3NC(CH3)NCH2(g)", "times": "2", "values": "as above"}, {"step": "2 H* → H2*", "values": "as above"}, {"step": "H2* → H2(g)", "values": "as above"}, {"step": "Ni* → Ni(s)", "values": "as above"}]}, "by_thermodynamics": {"about": "Each reactant's most favourable overall reaction by itself or with the film, whatever its rate, among the calculated solids and this network's gases, by rev-vdW-DF2's free energy at 300 °C.", "Ni(Me-amd)2": {"reaction": "23 NiSi(s) + Ni(Me-amd)2(g) → 12 Ni2Si(s) + Si3N4(s) + 8 SiC(s) + 9 H2(g)", "electronic energy, and free energy at 200, 300 and 400 °C with each gas at 1 bar, in eV": {"rev-vdW-DF2": [-8.22, -13.68, -14.43, -15.18], "r²SCAN+rVV10": [-9.9, -15.35, -16.11, -16.86], "optB88-vdW": [-9.29, -14.75, -15.51, -16.26], "RPBE": [-4.71, -10.17, -10.93, -11.68]}, "agreement": "The functionals agree on the sign at 300 °C, where they differ by up to 5.18 eV, or 36% of its mean size."}, "SiH3N(CH3)2": {"reaction": "7/2 NiSi(s) + SiH3N(CH3)2(g) → 7/4 Ni2Si(s) + 1/4 Si3N4(s) + 2 SiC(s) + 9/2 H2(g)", "electronic energy, and free energy at 200, 300 and 400 °C with each gas at 1 bar, in eV": {"rev-vdW-DF2": [-1.51, -3.78, -4.11, -4.44], "r²SCAN+rVV10": [-1.75, -4.02, -4.35, -4.69], "optB88-vdW": [-1.69, -3.96, -4.29, -4.62], "RPBE": [-0.45, -2.72, -3.05, -3.38]}, "agreement": "The functionals agree on the sign at 300 °C, where they differ by up to 1.30 eV, or 33% of its mean size."}}, "decomposition_in_the_gas": {"method": "Single points in Gaussian bases in our DFT code, on PBE0-D3(BJ) structures, for the single steps that a search with the learned potential OrbMol-v2 found likeliest. Saddles have transition-state theory's rates, and bonds that break without one a ceiling, from rejoining at every collision. The rates are for 10 Pa of the vapour in 100 Pa of N2, and are forward ones alone, so less is lost where the products rejoin. Surfaces, chains and routes of several steps aren't counted, and can be far faster. Against 5 measured rates of silanes' and aluminium alkyls' eliminations at high pressure, the rates were off by a mean factor of 18.1 in ωB97M-V, 19.8 in PBE0-D3(BJ) and 86.0 in r²SCAN-D4. As free-energy barriers, in ωB97M-V, 8 differences between them of over 0.2 eV (0.68 on average) were 29% off, and 100% had the right sign. So ωB97M-V missed our pass mark (tenfold, with differences under 50% off and 85% right in sign). No transition metal's rate was checked, nor the slowing at low pressure. These rates aren't in the simulation.", "Ni(Me-amd)2": {"fastest_at_400_°C": "Ni(Me-amd)2 → NiH(Me-amd) + CH3NC(CH3)NCH2", "doubts": ["Some of these results are doubtful; see the notes after them."], "log10 of a ceiling on the calculated channels' forward rate per second at 200, 300 and 400 °C": {"ωB97M-V": [-7.4, -2.3, 1.3], "PBE0-D3(BJ)": [-8.8, -3.4, 0.4], "r²SCAN-D4": [-7.5, -3.5, -0.3], "ωB97M(2)": [-10.5, -4.7, -1.8], "CCSD(T)": [-9.3, -5.1, -1.8]}, "notes_on_the_results": {"doubts": ["The fastest channel, Ni(Me-amd)2 → NiH(Me-amd) + CH3NC(CH3)NCH2, needs a change of spin, so its real rate may be lower by many powers of ten.", "ωB97M-V's energy of Ni(Me-amd)2 → NiH(Me-amd) + CH3NC(CH3)NCH2 is 43 kJ/mol below CCSD(T)'s 326 (both electronic), so the main value is unsure.", "The energy of Ni(Me-amd)2 → NiH(Me-amd) + CH3NC(CH3)NCH2 by ωB97M(2) lies 43 kJ/mol outside the other functionals' 283 to 305 (all electronic). Either side may be wrong."]}}, "SiH3N(CH3)2": {"fastest_at_400_°C": "SiH3N(CH3)2 → SiHN(CH3)2 + H2", "log10 of the calculated channels' forward rate per second at 200, 300 and 400 °C": {"ωB97M-V": [-14.8, -9.8, -6.3], "PBE0-D3(BJ)": [-13.4, -8.7, -5.3], "r²SCAN-D4": [-12.9, -8.3, -4.9], "ωB97M(2)": [-15.8, -10.6, -7.0], "CCSD(T)": [-15.0, -10.0, -6.5]}}}}, "simulated_growth": {"about": "Simulated every 25 °C. Growth is the metal's atoms a nm² in the last cycle, and counts from 0.15. It's unlimited, as in chemical vapour deposition, if it's over 30 or if a dose of the precursor by itself still deposits over a quarter as much after 200 to 1,900 s of it, on the shared steps, which lack any traps or routes that this cycle's add. That deposit may then still be changing, by tenfold or more. What one reactant deposits otherwise is named at about that share, and etching is a net loss of the metal. Such rates assume an endless supply of gas. Self-limited growth needn't be saturated, since the cycle may clear the residues that stop a reactant by itself. A window is where growth is self-limited, the metal's share of the deposit is within 9 at.% of the film's, the precursor doesn't go on depositing with its residues, and no foreign solid is named. One is named only if it's favoured at the end of every dose (in unlimited growth, of the precursor's), among the elements and the incomplete set of compounds, nearly all binary, that were calculated. The face also has to hold over one atom a nm² of each of its foreign elements, even if only in whole ligands, so a solid may be favoured within a window too. Of several, the one that gains most for each of its atoms is named, though another may be more stable. Where the cycles swing, and no solid passes that test in all of them, one that passes it in over half of them is named. All four functionals put every checked deposition from a halide, a carbonyl or RuO4 too far uphill, by about half of its enthalpy's mean size, so a lack of growth, or etching, may be false even where they agree.", "doubt": "Any metal from the precursor by itself grows at this compound face's rates, though it would soon cover the face, so such growth may be false. As the precursor lands, a ligand already lets go of much of its hold on the metal, so its binding includes that, and its first barriers aren't those of the whole molecule. Whether a search finds such a form is partly chance, and can make similar precursors' binding differ by over 2 eV. The precursor's carbon has no sink in the model's main runs, so any that stays shuts the face, and limits the growth by assumption. A lack of deposition by the precursor alone, or a window's upper end, is therefore no sign that it's stable. In the other limit, if its carbon can also become graphite with no barrier, which may be too easy, the precursor alone first goes on depositing at 175 °C in rev-vdW-DF2. Only bare C atoms and chains become graphite, so any other fragments can jam the face, and delay that by over 100 K. At 100 °C in RPBE, where no growth is given, Ni starts to deposit within 200 more cycles, though perhaps not as the pure film. A functional was run so long at one temperature at most, so growth may start late at others too. At 225 °C in rev-vdW-DF2; 250 °C in RPBE the cycles don't settle, but swing, and their mean is given. Such swings need the model's uniform layer, and may not be real. In rev-vdW-DF2 at 250 to 300 and 350 to 400 °C a dose converts or removes nearly all of the main solid in the one layer within reach, so with a deeper reach it might go on. Near or below the simulated amounts of Ni* and N*, DFT's layers rebuild the face or react, so their saturation is unsure, and a real face may go on reacting.", "rev-vdW-DF2": {"outcomes": {"50 °C": "no growth of NiSi, with solid Si3N4 favoured", "75 to 100 °C": "self-limited growth, with solid Si3N4 favoured", "125 to 150 °C": "self-limited growth, off the film's composition, with solid Si3N4 favoured", "175 to 225 °C": "unlimited growth, off the film's composition, with solid C favoured", "250 to 300 °C": "unlimited growth, off the film's composition, with solid C favoured; a dose converts or removes nearly all of the main solid within reach, so the amounts may depend on that assumed depth", "325 °C": "unlimited growth, off the film's composition, with solid C favoured", "350 to 650 °C": "unlimited growth, off the film's composition, with solid C favoured; a dose converts or removes nearly all of the main solid within reach, so the amounts may depend on that assumed depth"}, "°C": [100, 150, 200, 250, 300, 350, 400], "Ni in a cycle": [2.9, 76, 370, 2000, 8900], "Si in a cycle": [0, 150, 740, 4000, 18000], "Ni from the precursor alone, with no sink for its carbon": [0, 0.13, 3.0, 39, 320, 1700, 7400], "Ni from the precursor alone, if its residues can form solids, and its carbon graphite, with no barrier": [0, 0.13, 3.0, 39, 310, 1000, 7200], "still_changing_in_the_last_cycle": "100 and 150 °C", "where_the_layer_swings_from_cycle_to_cycle_so_that_the_last_ones'_mean_is_given": "225 °C", "C left in broken ligands by its first dose": [22, 25, 25, 24, 15, 9.8, 3.0], "at_50_°C_where_the_cycles_give_no_growth": {"left_on_each_nm2": {"H*": 7.0, "Me-amd*": 3.4, "SiN(C(CH3)(NCH3))(CH3)*": 3.2, "CH3NC(CH3)NCH2*": 0.067}, "most_limiting_step": "Me-amd* → CH3NC(CH3)NCH2* + H*, in the dose and purge of Ni(Me-amd)2. Its barrier on the bare face is 1.18 eV. Made ten times faster both ways, it raises the growth a few cycles later from 0.091 to 0.27, the most of 14 tried that pile up no residue. Over the last 20 of 200 more cycles the mean growth is 0.27 with that haste, and 0.091 without."}}, "r²SCAN+rVV10": {"outcomes": {"50 to 75 °C": "no growth of NiSi, with solid Si3N4 favoured", "100 °C": "self-limited growth, with solid Si3N4 favoured", "125 to 200 °C": "self-limited growth, off the film's composition, with solid Si3N4 favoured", "225 to 275 °C": "unlimited growth, off the film's composition, with solid C favoured", "300 to 650 °C": "unlimited growth, off the film's composition, with solid C favoured; a dose converts or removes nearly all of the main solid within reach, so the amounts may depend on that assumed depth"}, "°C": [100, 150, 200, 250, 300, 350, 400], "Ni in a cycle": [3.2, 69, 290, 1300], "Si in a cycle": [0.34, 0.059, 140, 570, 2500], "Ni from the precursor alone, with no sink for its carbon": [0, 0.03, 3.2, 30, 130, 330], "Ni from the precursor alone, if its residues can form solids, and its carbon graphite, with no barrier": [0, 0.03, 3.3, 30, 100, 200], "still_changing_in_the_last_cycle": "125 and 175 °C", "C left in broken ligands by its first dose": [24, 25, 25, 25, 24, 18, 4.3], "at_75_°C_where_the_cycles_give_no_growth": {"left_on_each_nm2": {"H*": 7.0, "Me-amd*": 3.3, "SiN(C(CH3)(NCH3))(CH3)*": 3.2, "CH3NC(CH3)NCH2*": 0.14}, "most_limiting_step": "Me-amd* → CH3NC(CH3)NCH2* + H*, in the dose and purge of Ni(Me-amd)2. Its barrier on the bare face is 1.19 eV. Made ten times faster both ways, it raises the growth a few cycles later from 0.053 to 0.19, the most of 15 tried that pile up no residue. Over the last 20 of 200 more cycles the mean growth is 0.19 with that haste, and 0.054 without."}}, "optB88-vdW": {"outcomes": {"50 to 75 °C": "no growth of NiSi, with solid Si3N4 favoured", "100 °C": "self-limited growth, with solid Si3N4 favoured", "125 °C": "self-limited growth, off the film's composition, with solid Si3N4 favoured", "175 °C": "no growth of NiSi, with solid C favoured", "200 to 250 °C": "unlimited growth, off the film's composition, with solid C favoured", "275 to 475 °C": "unlimited growth, off the film's composition, with solid C favoured; a dose converts or removes nearly all of the main solid within reach, so the amounts may depend on that assumed depth", "500 to 650 °C": "unlimited growth, with solid C favoured; a dose converts or removes nearly all of the main solid within reach, so the amounts may depend on that assumed depth"}, "°C": [100, 150, 200, 250, 300, 350, 400], "Ni in a cycle": [0.26, 1.3, 18, 200, 1000, 4600], "Si in a cycle": [0.27, 0, 0, 0.31, 390, 2000, 9200], "Ni from the precursor alone, with no sink for its carbon": [0.025, 0.069, 1.3, 16, 48, 140, 780], "Ni from the precursor alone, if its residues can form solids, and its carbon graphite, with no barrier": [0.025, 0.069, 1.3, 15, 48, 120, 680], "still_changing_in_the_last_cycle": "100 and 150 to 175 °C", "earlier_cycles_that_did_grow_where_the_last_doesn't,_if_ten_or_more": {"150 °C": 52, "175 °C": 19}, "C left in broken ligands by its first dose": [18, 25, 25, 23, 0.51], "at_75_°C_where_the_cycles_give_no_growth": {"left_on_each_nm2": {"H*": 7.0, "Me-amd*": 3.3, "SiN(C(CH3)(NCH3))(CH3)*": 3.2, "CH3NC(CH3)NCH2*": 0.091}, "most_limiting_step": "Me-amd* → CH3NC(CH3)NCH2* + H*, in the dose and purge of Ni(Me-amd)2. Its barrier on the bare face is 1.22 eV. Made ten times faster both ways, it raises the growth a few cycles later from 0.12 to 0.44, the most of 12 tried that pile up no residue. Over the last 20 of 200 more cycles the mean growth is 0.44 with that haste, and 0.12 without."}}, "RPBE": {"°C": [100, 150, 200, 250, 300, 350, 400], "Si in a cycle": [0], "Ni from the precursor alone, with no sink for its carbon": [0, 0.17, 2.8], "Ni from the precursor alone, if its residues can form solids, and its carbon graphite, with no barrier": [0, 0.17, 2.8], "still_changing_in_the_last_cycle": "100 and 200 to 225 °C", "where_the_layer_swings_from_cycle_to_cycle_so_that_the_last_ones'_mean_is_given": "125 and 250 °C", "C left in broken ligands by its first dose": [13, 13, 13, 11, 6.7, 0.24], "at_100_°C_where_the_cycles_give_no_growth": {"Ni in a cycle, as the mean of the last 20 of 200 more": 0.3, "most_limiting_step": "Ni(Me-amd)* + H* → Ni* + HMe-amd*, in the dose and purge of SiH3N(CH3)2. Its barrier on the bare face is 1.10 eV. Made ten times faster both ways, it raises the growth a few cycles later from 0.14 to 1.3, the most of 17 tried that pile up no residue. Over the last 20 of 200 more cycles the mean growth is 0.99 with that haste, and 0.3 without. It makes a bare adatom, which real growth may not need."}}, "rev-vdW-DF2, if every adsorbate crowds every other": {"50 to 125 °C": "no growth of NiSi, with solid Si3N4 favoured", "150 °C": "no growth of NiSi, with solid C favoured", "175 °C": "no growth of NiSi, with solid Si3N4 favoured", "200 to 225 °C": "no growth of NiSi, with solid C favoured", "250 to 275 °C": "unlimited growth, off the film's composition, with solid C favoured", "300 to 325 °C": "no growth of NiSi, with solid C favoured", "350 to 375 °C": "no growth of NiSi, with solid Si3N4 favoured", "400 °C": "unlimited growth, off the film's composition, with solid C favoured", "425 to 450 °C": "unlimited growth, off the film's composition, with solid Si3N4 favoured", "475 °C": "unlimited growth, off the film's composition, with solid C favoured", "500 °C": "unlimited growth, with solid C favoured", "525 to 650 °C": "unlimited growth, off the film's composition, with solid C favoured"}}, "one_simulated_cycle": {"about": "Only the largest amounts are given.", "doses": [{"dose": "Ni(Me-amd)2", "gases_given_off_less_taken_up": {"CH3NC(CH3)NCH2(g)": 1.3, "H2(g)": 0.6, "HMe-amd(g)": 0.17, "[CH3][N]1[SiH]2[N]([CH3])[C]12[CH3](g)": 0.0066, "CH3CHNCH3(g)": 0.006}, "left_after_its_purge": {"CH2*": 3.8, "SiN(C(CH3)(NCH3))(CH3)*": 2.5, "N*": 1.6, "H*": 1.5}, "change_in_solids": {"NiSi(s)": 0.95, "NiSi2(s)": -0.13}}, {"dose": "SiH3N(CH3)2", "gases_given_off_less_taken_up": {"H2(g)": 3.5, "SiH3N(CH3)2(g)": -1.8, "CH3NCH2(g)": 1.8, "[CH3][N]1[SiH]2[N]([CH3])[C]12[CH3](g)": 0.17, "CH3NC(CH3)NCH2(g)": 0.043, "CH3CHNCH3(g)": 0.008}, "left_after_its_purge": {"CH2*": 3.8, "SiN(C(CH3)(NCH3))(CH3)*": 2.2, "H*": 1.6, "N*": 1.6, "Si*": 0.92}, "change_in_solids": {"NiSi2(s)": 0.96, "NiSi(s)": -0.95}}]}, "simulated_window_up_to_400_°C": {"rev-vdW-DF2": "none", "r²SCAN+rVV10": "none", "optB88-vdW": "none", "RPBE": "none", "agreement": "No functional has one.", "rev-vdW-DF2, if every adsorbate crowds every other": "none", "self-limited growth, without the window's other conditions": {"rev-vdW-DF2": "75 to 150 °C", "r²SCAN+rVV10": "100 to 200 °C", "optB88-vdW": "100 to 125 °C", "RPBE": "125 to 150 °C"}}}